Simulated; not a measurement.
{"step": "Ru(C6H6)(chd)* → Ru(cyclo[CCHCHCHCHCH])(chd)* + H*", "abbreviations": {"chd": "1,3-cyclohexadiene, C6H8", "C6H6": "benzene, C6H6"}, "face": "Ru(10-15)", "about": "Part of a network of reactions for the thermal atomic layer deposition of Ru on itself. The slab was cut from the crystal at rev-vdW-DF2's lattice (a = 2.711, c = 4.276 Å), and is 7.2 Å thick, with its lowest 50% of atoms held. It has narrow (0001) terraces, between steps of both close-packed sorts. In rev-vdW-DF2's tests of this slab with Cl, CO and an adatom, a finer k-mesh than the energies' moved an energy of adsorption by up to 0.01 eV (0.6%), a wider cell (where the site was the same) by 0.01 eV (0.6%), and more held layers by 0.13 eV (7.0%), where the percentages are of those energies' mean size.", "method": "Plane-wave PAW DFT in our DFT code. rev-vdW-DF2 made the structures and vibrations, from starts that learned potentials proposed, and r²SCAN+rVV10, optB88-vdW and RPBE are single points on those structures. optB88-vdW is close kin to rev-vdW-DF2, so their agreement shows little, and RPBE has no dispersion, so it binds large fragments too weakly. A star marks what is adsorbed. Each fragment is alone in its cell on a clean face, where a film that grows is crowded and rough. Energies are electronic, with no zero-point energy unless they say so. The slab is Ru100, with its lowest 50 atoms held, in a cell of 1.69 nm² by 25 Å, with a dipole correction. Its k-mesh is 2×2 shifted for structures and 2×2 shifted for energies, which are extrapolated from a Gaussian smearing of 0.2 eV. Each energy had a search for lower electronic states. rev-vdW-DF2's also tested for a magnet, and the other methods have spin only where it found one. Wavenumbers are with the slab held still, so by the reduced mass the stretch of a bond to one of its atoms is too low, by up to about half where that atom is much the lighter. Reactants and products are each at their lowest found, and apart, from runs that aren't among those timed here. For a metal complex that any cycle doses, a whole silane, H2, O2, O3 and N2O, that is only among the forms in which it lands from the gas. Free molecules and solids were relaxed in rev-vdW-DF2 too, in cells and meshes of their own, and each method has one cutoff for them and the slab. Atoms count as bonded within 1.22 times the sum of their covalent radii plus 0.1 Å, and hollows of different stacking aren't told apart.", "search": "The learned potential PET-MAD began 18 scans and 40 guesses with the bonds half made, and refined the lowest, which it also tried at 24 other places. Another learned potential climbed from 32 copies of the lowest tops. DFT tried 2 of the lowest paths, and a lower one may exist. Moves between sites and conformers are taken to be faster than the step. One calculator jumped between all these structures, which is the likely cause of any warning on its trajectory's energy.", "known_errors": ["Against 15 barriers of small molecules on Ru, Rh, Ir and NiAl, derived from measurements (three are those of functionals that match molecular beams, one of them RPBE), the mean absolute error was 0.41 eV (46% of the mean size) in rev-vdW-DF2, 0.50 (55%) in r²SCAN+rVV10, 0.35 (39%) in optB88-vdW and 0.16 (18%) in RPBE. On average rev-vdW-DF2 put the 7 from the gas 0.56 eV (77%) too low, the 5 splittings on the surface 0.29 eV (31%) too low and the 3 recombinations 0.28 eV (22%) too high. In rev-vdW-DF2, 29 differences between them of over 0.2 eV (0.87 on average) were 58% off, and 86% had the right sign. So rev-vdW-DF2 missed our pass mark (0.2 eV and 25%, with differences under 50% off and 85% right in sign). RPBE met it. Trends between faces are barely tested. No measured case had a halogen, a precursor or a large ligand, or was on Mo or a silicide.", "In all 26 whole reactions that were checked against tabulated enthalpies (of metal halides, carbonyls and RuO₄), all four methods put the way from the gaseous precursor to the film too far uphill, by a mean 1.6 to 1.9 eV a molecule (47% to 57% of the mean size). Their spread doesn't show this error, and how it's shared among the steps is unknown.", "A random 162 steps were searched again on PET-MAD alone, about three times as hard and from another seed. In rev-vdW-DF2 its top was over 0.1 eV lower (about 14% of a typical barrier) in 24, and that much higher in 11. Only 10 of the lower ones were converged saddles that lead to the products, and those were at most 0.5 eV lower.", "As a test of the program alone, VASP made r²SCAN+rVV10 single points on the same structures for 1099 steps of smaller fragments without spin. Its barriers differed from our DFT code's by a mean 0.004 eV (0.6% of their mean size), and by at most 0.03."], "outcome": "The top is a saddle that was converged on DFT's forces, with a negative curvature along its mode. DFT relaxations from its two sides gave the structures before and after it. Those could stop at 0.05 eV/Å, so either may be a shelf and no true minimum.", "top_above_the_reactants_eV": {"rev-vdW-DF2": 0.24, "r²SCAN+rVV10": 0.24, "optB88-vdW": 0.28, "RPBE": 0.28, "range": "0.04 eV, 15% of their mean size (0.04 eV without RPBE)"}, "top_above_the_free_molecule_eV": {"rev-vdW-DF2": -3.84, "r²SCAN+rVV10": -4.44, "optB88-vdW": -3.51, "RPBE": -0.75, "range": "3.69 eV, 118% of their mean size (0.93 eV without RPBE)", "signs": "agree"}, "reaction_energy_eV": {"rev-vdW-DF2": -1.94, "r²SCAN+rVV10": -2.05, "optB88-vdW": -1.95, "RPBE": -1.9, "range": "0.15 eV, 8% of their mean size (0.11 eV without RPBE)", "signs": "agree"}, "rates": {"about": "By transition-state theory, at kT/h over the highest in free energy of the top and the two sides, with no tunnelling, diffusion or count of equivalent paths. Where two fragments meet, a constant is per site, and is to be multiplied by both coverages. The adsorbate's atoms vibrate harmonically on a rigid slab, with imaginary modes and those under 50 cm⁻¹ raised to that, which understates the entropy of what is loosely bound.", "°C": [200, 300, 400], "forward": {"rev-vdW-DF2_zero_point_change_to_the_top_eV": -0.13, "rev-vdW-DF2_prefactor_over_the_top_at_300_°C_per_s": "7.7e+12", "log10_rate_constant_per_s": {"rev-vdW-DF2": [11.7, 12.0, 12.2], "r²SCAN+rVV10": [11.6, 11.9, 12.1], "optB88-vdW": [11.2, 11.6, 11.8], "RPBE": [11.2, 11.6, 11.8], "range": [0.5, 0.4, 0.4], "range_without_RPBE": [0.5, 0.4, 0.4]}}, "backward": {"rev-vdW-DF2_zero_point_change_to_the_top_eV": -0.03, "rev-vdW-DF2_prefactor_over_the_top_at_300_°C_per_s": "8.4e+12", "log10_rate_constant_per_s": {"rev-vdW-DF2": [-10.0, -6.0, -3.1], "r²SCAN+rVV10": [-11.2, -7.0, -4.0], "optB88-vdW": [-10.6, -6.5, -3.6], "RPBE": [-10.0, -6.0, -3.2], "range": [1.2, 1.0, 0.9], "range_without_RPBE": [1.2, 1.0, 0.9]}}, "from_the_gas": {"about": "Of an ideal gas that is trapped at every collision, and then either leaves or takes this step, on 15 sites a nm².", "collisions_per_site_and_s_at_10_Pa": [5000.0, 4600.0, 4200.0], "log10_chance_per_collision": {"rev-vdW-DF2": [0.0, 0.0, 0.0], "r²SCAN+rVV10": [0.0, 0.0, 0.0], "optB88-vdW": [0.0, 0.0, 0.0], "RPBE": [0.0, 0.0, 0.0], "range": [0.0, 0.0, 0.0], "range_without_RPBE": [0.0, 0.0, 0.0]}}}, "in_rev-vdW-DF2": {"apart": {"Ru(C6H6)(chd)*": "Ru to 5 Ru; C to 2 Ru (×2); H to 1 Ru; C to 1 Ru (×4)", "Ru(cyclo[CCHCHCHCHCH])(chd)*": "Ru to 5 Ru; C to 1 Ru (×7); C to 2 Ru", "H*": "H to 2 Ru"}, "along_the_path": {"before": {"eV_against_the_top_on_the_structures_mesh": -0.24, "parting_C16–H17_Å": 1.16, "bonded": "Ru to 5 Ru; C to 2 Ru (×2); H to 1 Ru; C to 1 Ru (×4)"}, "top": {"eV_against_the_top_on_the_structures_mesh": 0.0, "parting_C16–H17_Å": 1.56, "bonded": "Ru to 5 Ru; C to 2 Ru (×2); H to 1 Ru; C to 1 Ru (×4)"}, "after": {"eV_against_the_top_on_the_structures_mesh": -0.61, "parting_C16–H17_Å": 2.9, "bonded": "Ru to 5 Ru; C to 2 Ru (×2); H to 3 Ru; C to 1 Ru (×4)"}}, "at_the_top": {"bonds_to_the_slab_Å": {"Ru1–Ru(s)": [2.64, 2.69, 2.75, 2.77, 2.78], "C16–Ru(s)": [2.1, 2.21], "H17–Ru(s)": [1.68], "C18–Ru(s)": [2.19], "C20–Ru(s)": [2.28], "C22–Ru(s)": [2.16], "C24–Ru(s)": [2.37, 2.53], "C26–Ru(s)": [2.3]}, "own_bonds_Å": {"Ru1–C2": 2.2, "Ru1–C4": 2.19, "C2–C4": 1.43, "Ru1–C6": 2.24, "C4–C6": 1.42, "C6–C8": 1.51, "C8–C11": 1.54, "Ru1–C14": 2.27, "C2–C14": 1.42, "C11–C14": 1.52, "C16–C18": 1.45, "C18–C20": 1.48, "C20–C22": 1.44, "C22–C24": 1.43, "Ru1–C26": 2.36, "C16–C26": 1.49, "C24–C26": 1.46, "Ru1–H27": 1.9, "C26–H27": 1.15}, "bader_charge_e": -0.71, "bader_charges_e": {"Ru1": 0.3, "C2": -0.13, "C4": -0.1, "C6": -0.11, "C8": 0.05, "C11": 0.05, "C14": -0.11, "C16": -0.23, "C18": -0.14, "C20": -0.14, "C22": -0.11, "C24": -0.13, "C26": -0.18}, "work_function_eV": {"clean": 4.87, "with_it": 4.01}, "d_band_centre_of_the_bonded_atoms_when_clean_eV": -1.45, "largest_move_of_a_slab_atom_Å": 0.16, "wavenumbers_cm-1": "836i 65 75 78 113 133 134 150 160 200 233 256 273 291 293 323 339 412 422 470 521 535 537 564 568 572 593 722 773 774 783 809 821 826 835 847 860 875 888 893 932 968 985 988 1001 1021 1030 1092 1096 1112 1117 1160 1199 1217 1221 1242 1279 1288 1306 1310 1372 1379 1398 1407 1413 1444 1453 1780 2452 2518 2844 2894 2906 2919 2947 2965 2979 2990 3031 3049 3073", "structure_Å": "Ru1 0.00 0.00 0.82; C2 1.37 -1.06 2.17; H3 2.37 -1.43 1.85; C4 0.20 -1.86 1.97; H5 0.26 -2.84 1.47; C6 -1.01 -1.25 2.39; H7 -1.94 -1.76 2.10; C8 -1.09 -0.48 3.69; H9 -1.22 -1.20 4.52; H10 -1.99 0.16 3.69; C11 0.19 0.37 3.91; H12 0.70 0.07 4.84; H13 -0.07 1.43 4.04; C14 1.16 0.21 2.76; H15 2.02 0.89 2.78; C16 -2.14 2.60 0.52; H17 -3.25 1.63 1.03; C18 -2.63 3.95 0.72; H19 -3.72 4.06 1.02; C20 -1.75 4.98 1.32; H21 -2.24 5.90 1.68; C22 -0.54 4.55 1.97; H23 -0.03 5.22 2.67; C24 -0.07 3.21 1.82; H25 0.74 2.90 2.48; C26 -0.85 2.18 1.14; H27 -1.05 1.25 1.79; Ru(s) -0.78 1.27 -1.51; Ru(s) 0.52 -1.13 -1.50; Ru(s) -2.11 -0.97 -0.71; Ru(s) 1.11 2.36 -0.06; Ru(s) 2.50 -0.01 -0.15; Ru(s) -2.09 3.69 -1.39; Ru(s) -3.42 1.40 -0.63; Ru(s) 0.03 4.87 -0.09"}}, "notes": ["Whatever has over nine atoms other than H is in a wider cell than the rest. Each energy is taken against its own cell's clean slab."], "doubts": ["Some of these results are doubtful; see the notes after them."], "notes_on_the_results": {"doubts": ["Ru(C6H6)(chd)* has a ring that lies on the slab, and holds its Ru by only one carbon, so it's well on the way to splitting.", "Ru(cyclo[CCHCHCHCHCH])(chd)* has a ring that lies on the slab, and holds its Ru by only one carbon, so it's well on the way to splitting."]}, "run_times": ["a search for a fragment's poses with the learned potential PET-MAD (127 atoms): 1,795 s on 16 vCPUs (AMD EPYC).", "a search for a step's saddles with the learned potential PET-MAD (127 atoms): 1,588 s on 16 vCPUs (AMD EPYC).", "rev-vdW-DF2 search for a saddle and its ends in our DFT code, with the learned potential PET-MAD choosing the steps, 2 runs (127 atoms): 913 to 1,964 s each on 16 vCPUs (AMD EPYC, Intel Xeon).", "rev-vdW-DF2 relaxation of a slab in our DFT code (100 atoms): 60 s on 16 vCPUs (AMD EPYC).", "rev-vdW-DF2 single point on a slab in our DFT code, with a search for lower electronic states, 3 runs (100 to 127 atoms): 44 to 1,006 s each on 16 vCPUs (AMD EPYC).", "r²SCAN+rVV10 single point on a slab in our DFT code, with a search for lower electronic states, 2 runs (100 to 127 atoms): 226 to 335 s each on 16 vCPUs (AMD EPYC).", "optB88-vdW single point on a slab in our DFT code, with a search for lower electronic states, 2 runs (100 to 127 atoms): 54 to 208 s each on 16 vCPUs (AMD EPYC, Intel Xeon).", "RPBE single point on a slab in our DFT code, with a search for lower electronic states, 2 runs (100 to 127 atoms): 59 to 144 s each on 16 vCPUs (Intel Xeon).", "searches for saddles and their ends with a learned potential, and not DFT (127 atoms): 30 s on one shared H100.", "rev-vdW-DF2 force constants of an adsorbate by finite differences in our DFT code, 5 runs (127 atoms): 1,132 to 3,065 s each on 16 vCPUs (AMD EPYC, Intel Xeon)."]}